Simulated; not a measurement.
{"formula": "In2O3", "space_group": "Pbcn", "property": "barrier to an ion's migration", "of": {"ion": "O", "charge": -2, "mechanism": "vacancy", "path": "the easiest that leads in all three directions"}, "method": {"name": "r²SCAN in a supercell, on paths from nudged elastic bands in the learned potential PET-MAD", "program": "The DFT code, with UPET 0.3.1 and ASE 3.30 for the paths", "known_error": "For doubly charged ions in crystals without moments we have compared only four barriers with measurements, which plain r²SCAN missed by 0.1 to 0.3 eV, three of them too low."}, "notes": ["The barrier is the least energy, above the lowest form of one isolated vacancy, at which the hops that were found join into one network in three directions. The energy to make the vacancy, its binding to other defects, and zero-point motion are left out.", "The supercell has 80 atoms and repeats every 11.0 Å, with the crystal's lattice held. The vacancy is made by removing O²⁻, against a uniform background charge, so no polaron goes with it.", "The potential's own figures, the neighbours at the saddle and the size corrections come from structures that the learned potential PET-MAD relaxed and DFT didn't. The potential was trained on r²SCAN, and has no notion of charge.", "Each energy has its own size correction, for the strain between the defect and its periodic copies, which the potential finds in a cell of 320 atoms. By a sum over point charges, the charge's interaction with its copies makes the barrier too high by about 0.4 eV divided by the static permittivity, which wasn't calculated.", "An element's sites are numbered in the order in which the structure lists them.", "The search follows a limited number of forms and hops, and can miss a lower path.", "Fixed settings of the search for hops, unless a run says otherwise: BFGS relaxes the defect's forms to 0.015 eV/Å or for 150 steps, whichever comes first. Each hop is first relaxed halfway along, in up to 5 of the roomiest ways past the atoms in between. Only hops that may bear on a barrier, and a few more, get a band, by one of those ways. Another way gets one only if its middle lies below that band's top, so a lower way can be missed. A band starts with 5 to 9 images between its ends, and has springs of 1 eV/Å² and the improved tangent. FIRE moves it to 0.3 eV/Å or for 25 steps, and then, with its top image climbing and looser limits for the others, to 0.04 eV/Å or for 80 steps. A band that passes a resting place is split there. A top image that hasn't settled is then moved on its own, by BFGS. A hop is given up if its ends relax to other places, if over 0.12 eV/Å is left on its top image, or if an atom jumps over 2.2 Å between images. In a larger cell BFGS relaxes each form and saddle to 0.01 eV/Å or for 110 steps, with a saddle kept from moving along its unstable mode, or along its band if none is found. It counts as lost there if its fastest atom's distance to one of its 4 nearest neighbours changes by over 0.3 Å. Any band still running 120 minutes into the search is stopped, and so is any relaxation at 180 minutes.", "Fixed settings of the denser bands in PET-MAD: up to 12 hops that still have no saddle, and may decide the easiest path or the barrier that was asked for, get such bands from two starts, and keep the lower. Those have 7 to 35 images between their ends, whatever number the run has set, and springs of 5 eV/Å². FIRE moves them whole for up to 250 steps, and only then do their top images climb, by BFGS. They are given up 220 minutes into the search, and in this potential the search's other two limits on time are 180 minutes longer than usual.", "Fixed settings of DFT's correction of a hop: it takes up to 10 quasi-Newton steps, which start from the potential's force constants and move no atom over 0.2 Å. They end once the next is predicted to change the energy by under 0.02 eV, or 0.06 after the last that is allowed, and that change is added. A saddle whose first forces reach 0.15 eV/Å (rms) is also tested by a step off it, if any step is left.", "The remaining notes are on the crystal's structure and ground state.", "The gap of an oxide of Zn, Cd, In or tetravalent Sn in r²SCAN is often half the real one."], "caution": "The crystal's structure or ground state is in some doubt; see the notes after the results.", "structure": {"cell": {"a": 7.974, "b": 5.516, "c": 5.611}, "sites": [["In", "8d", 0.1146, 0.2475, 0.0288], ["O", "4c", 0, 0.9573, 0.25], ["O", "8d", 0.1508, 0.3903, 0.3955]], "relaxed_in": "r²SCAN", "starting_structure": "a calculated one from the Materials Project"}, "values": {"barrier_in_all_three_directions_eV": 0.93, "hops_calculated_in_DFT": [{"between": "O1 and O2", "length_Å": 2.93, "saddle_above_the_lowest_form_eV": 0.7}, {"between": "O1 and O2", "length_Å": 3.01, "saddle_above_the_lowest_form_eV": 0.83}, {"between": "O1 and O2", "length_Å": 2.8, "saddle_above_the_lowest_form_eV": 0.93}, {"between": "O2 and O2", "length_Å": 3.06, "direction": "along ⟨012⟩", "saddle_above_the_lowest_form_eV": 0.97}], "neighbours_of_the_moving_ion": {"at_the_limiting_saddle": "3 In at 2.05 to 2.21 Å and 3 O at 2.59 to 2.75 Å", "nearest_other_atom_there": "In at 2.83 Å", "nearest_In_there_had_they_not_moved": "1.86 to 2.24 Å", "nearest_In_when_it_is_on_its_lattice_site": "4 at 2.15 to 2.30 Å"}, "size_correction_in_the_barrier_eV": -0.05, "by_the_learned_potential_alone": {"barrier_in_all_three_directions_eV": 0.98, "energies_along_the_limiting_hop_without_size_correction_eV": [0.0, 0.38, 0.75, 0.95, 1.04, 0.77, 0.45], "limiting_hop_bows_by_Å": 0.4}}, "ground_state": {"method": "r²SCAN", "program": "dft", "energy_above_hull_meV_per_atom": 39, "magnetic_order": "none"}, "notes_on_the_results": {"notes": ["As the potential relaxes it, without DFT, the vacancy is lowest at O1. It is 0.48 eV higher at O2.", "For the lowest vacancy, the limiting saddle and 1 of the other saddles, DFT's energy is that of a structure which the potential relaxed and DFT didn't, since DFT's forces on it were already small.", "On the potential's vacancy and saddle, r²SCAN found forces of 0.05 eV/Å (rms), for which the change from relaxing, under 0.02 eV, was only estimated.", "Of 11 candidate hops, the potential has a finished band for 9. With no correction for the cell's size, it has the limiting hop's top at 1.04 eV. The lowest hops that this calculation left to the potential are one from O2 to O2, of 2.91 Å along ⟨101⟩, with its top at 1.28 eV; one from O1 to O1, of 2.84 Å in the bc plane, at 1.74 eV; one from O2 to O2, of 3.18 Å in the ab plane, at 1.88 eV. Those with no finished band include one from O1 to O2, of 3.52 Å along ⟨212⟩, whose roughly relaxed middle lies at 2.63 eV.", "The easiest path, which crosses the crystal in the ac plane, takes 0.83 eV, by a calculation that rests partly on structures which only the potential relaxed.", "In the supercell the potential has 0.82 eV for the saddle that limits its own easiest path, and on the same structures, with no atom moved, a second potential, PET-OMat, has 0.69 eV.", "The remaining notes are on the crystal's structure and ground state.", "The crystal lies 39 meV per atom above another structure of this formula, a measured one (COD 2310009) in space group Ia-3."]}, "run_times": {"this_property": ["The learned potential PET-MAD, relaxations and nudged elastic bands for a vacancy's hops, then single points of the smaller cell in PET-OMat (79 atoms, at least 9 paths, minima and saddles relaxed again with 319 atoms): 3.8 min on 16 vCPUs (Intel Xeon).", "The learned potential PET-MAD, finite-difference Hessian to precondition DFT's steps, 5 runs (79 atoms): 98 s to 1.7 min each on 4 vCPUs (AMD EPYC), summing to 8.3 min.", "r²SCAN single point, 7 runs (79 atoms, 1 k-point, charged cell): 18 to 23 s each on 4 vCPUs (AMD EPYC), summing to 2.4 min.", "Together these used 1.7 vCPU-hours."]}}